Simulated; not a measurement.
{"formula": "YAlO3", "space_group": "Pnma", "property": "pair of antisites", "of": {"defect": "Al and Y on each other's sites", "charge": 0}, "method": {"name": "r²SCAN supercell, relaxed in a fixed cell", "program": "dft", "known_error": "It wasn't checked against measurement; in seven tests a larger cell changed it by up to 0.34 eV, and may change it by more where the two atoms aren't neighbours or leave their sites."}, "notes": ["Two nearby atoms of unlike elements, from among Al and Y, were exchanged in a supercell of 80 atoms that repeats every 10.4 Å, and all atoms were relaxed in the fixed cell.", "Only the neutral defect was calculated, though in a crystal with a gap a charged one may cost less.", "The remaining notes are on the crystal's structure and ground state.", "The gap in r²SCAN is typically 20 to 30% too narrow, by our tests."], "values": {"energy_to_exchange_two_nearby_atoms_eV": 4.91}, "structure": {"cell": {"a": 5.326, "b": 7.378, "c": 5.18}, "sites": [["Y", "4c", 0.0528, 0.25, 0.4879], ["Al", "4a", 0, 0, 0], ["O", "4c", 0.4783, 0.25, 0.584], ["O", "8d", 0.2066, 0.5443, 0.7063]], "relaxed_in": "r²SCAN", "starting_structure": "a calculated one from the Materials Project"}, "ground_state": {"method": "r²SCAN", "program": "dft", "energy_above_hull_meV_per_atom": 0, "magnetic_order": "none"}, "notes_on_the_results": {"notes": ["The cheapest pair is Al–Y (3.01 Å), whose exchange takes 4.91 eV.", "The mean distance to the atoms that were nearest to each site goes from 1.91 to 2.14 Å with Y on Al's site and from 2.35 to 2.27 Å with Al on Y's site. The distances that shorten by 0.4 Å or more, to under 3.6 Å, are 2 Al–O from 2.27 to 1.84 Å, 1 O–Y from 3.93 to 3.49 Å, 2 Al–O from 3.82 to 3.37 Å, 1 O–O from 3.17 to 2.59 Å, 2 O–O from 3.70 to 3.19 Å and 2 O–O from 4.23 to 3.31 Å. One O atom moves by 0.7 Å.", "The crystal's gap in r²SCAN is 6.26 eV, and the swap leaves 2.0 empty states in it, about 5.6 eV above the valence band. Further empty levels lie down to about 0.1 eV under the conduction band.", "A learned potential (PET-OMat) gave DFT its first guesses, and found no other low minimum by pushing the atoms around this pair, leaving aside any in which it goes back. Also relaxed: Al–Y (3.24 Å), 0.09 eV higher; Al–Y (3.14 Å), 0.09 eV higher."]}, "run_times": {"this_property": ["The learned potential PET-OMat, relaxations of a supercell with an antisite pair (80 atoms, 3 defect positions): 46 s on 16 vCPUs (AMD EPYC).", "r²SCAN relaxation in a fixed cell, 4 runs (80 atoms, 8 k-points): from 53 s (5 steps) to 2.2 min (4 steps) on 16 vCPUs (AMD EPYC), summing to 5.4 min.", "r²SCAN single point, 9 runs (80 atoms): from 41 s to 1.9 min (both of those: 8 k-points, spin-polarised) on 16 vCPUs, summing to 12 min.", "r²SCAN single point, 2 runs (20 atoms): 5 s (32 k-points) and 15 s (108 k-points) on 4 vCPUs (Intel Xeon).", "Together these used 5.0 vCPU-hours.", "Its runs, timed or not, include those on the perfect crystal."]}}